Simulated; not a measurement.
{"formula": "MnAgZn2", "space_group": "Fm-3m", "property": "optical response and colour of a metal", "method": {"name": "r²SCAN", "program": "dft", "known_error": "In our tests on 21 metals, its reflectance near 633 nm missed the measured one by 4 percentage points in the median, but by 19 to 28 in copper, TiN and AuAl₂, and in an earlier test by 38 in VN."}, "notes": ["The spectrum is that of independent particles, without local fields or spin–orbit coupling. The free electrons' damping isn't calculated, but taken as 0.1 eV. The transitions between bands are smeared by 0.1 eV, and their lifetimes, which would smooth peaks and dips, are left out.", "A reflectance is a flat surface's at normal incidence, and the colour is that of its mirror reflection in daylight. They and ε are means over polarisations. The film is free-standing and has that mean ε, and the sunlight is AM1.5G. The sphere is far smaller than the wavelength, and a value for a range is a mean over photon energy. The dip is the lowest clear local minimum from 390 to 750 nm, and its place is only rough.", "r²SCAN puts the filled d bands of Ag too high, so any transitions from them begin too low, in a true metal by some tenths of an eV. These are the figures of the magnetic order that is given, and can change much with that order. The plasma energy and colour can be far off if the moments are false.", "The lowest plasmon is taken as the first energy at which ε₁ rises through zero with an ε₂ under 2, or under 5 if that zero is sharp. The strongest peak of energy loss can lie far higher. Over 8 eV ε₁ often grazes zero, so the plasmon can be many eV wide, and another zero could have counted. Its energy hasn't been tested against measurement.", "The remaining notes are on the crystal's structure and ground state.", "r²SCAN can give a metal moments that are too large, or that the real one lacks, and can choose the wrong order."], "values": {"unscreened_plasma_energy_of_free_electrons_eV": 7.43, "lowest_plasmon_eV": 12.28, "interband_onset_eV": null, "reflectance_percent": {"450 nm": 37, "550 nm": 44, "633 nm": 69, "650 nm": 72}, "permittivity_at_633_nm": {"ε1": -8.6, "ε2": 6.7}, "dip_in_reflectance": {"wavelength_nm": 510, "reflectance_percent": 36}, "interband_ε2": {"0.5 eV": 12, "0.75 eV": 8.5, "1 eV": 7.6, "1.25 eV": 19, "1.5 eV": 14, "2 eV": 5.7, "3 eV": 9.8, "5 eV": 7.3}, "plasmonic_quality_−ε1/ε2_at_633_nm": 1.3, "colour_CIELAB": {"L*": 75, "a*": 16, "b*": 14, "C*": 21}, "sunlight_absorbed_by_an_opaque_piece_percent": 32, "daylight_through_a_10_nm_film_percent": 51, "absorption_of_a_small_sphere_in_water_um2_per_um3": {"400 to 700 nm": 26, "700 to 1350 nm": 4.0}, "mean_interband_ε2_from_800_to_2500_nm": 12}, "structure": {"cell": {"a": 6.204}, "sites": [["Mn", "4a", 0, 0, 0], ["Ag", "4b", 0.5, 0.5, 0.5], ["Zn", "8c", 0.25, 0.25, 0.25]], "relaxed_in": "r²SCAN", "starting_structure": "a calculated one from the Open Quantum Materials Database"}, "ground_state": {"method": "r²SCAN", "program": "dft", "energy_above_hull_meV_per_atom": 47, "magnetic_order": "ferromagnetic"}, "notes_on_the_results": {"notes": ["The mean ε₁ first rises through zero at 2.39 eV, but with an ε₂ of 7.1 that is too damped to count as a plasmon. The lowest zero that is sharp, or has little loss, is the plasmon at 12.28 eV.", "Up to 8 eV, the mean ε₂ of the transitions between bands has local peaks of 22 at 1.3 eV and 14 at 3.4 eV. It is already over 1 at 0.3 eV, the lowest energy that is looked at, so no onset is given. A clear window, in which it stays under 1 just above the plasmon, is looked for only where the plasmon lies under 5 eV.", "Between 0.5 and 5 eV, a small sphere of it in water absorbs with its most prominent peak at 2.20 eV, where its cross-section for each volume is 40 μm² per μm³ and ε is −3.4 + 5.9i. By 5 eV that cross-section has risen further, to 73. The sphere's plasmon needs ε₁ near −3.5 and a small ε₂."]}, "run_times": {"this_property": ["r²SCAN single point with independent-particle optics (4 atoms, 15×15×15 k-mesh, 56 bands, k·p interpolation between the k-points, spin-polarised): 65 s on 4 vCPUs (Intel Xeon)."]}}